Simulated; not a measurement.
{"formula": "Cr0.75Ta2.25B4", "space_group": "Immm", "property": "random alloy", "of": {"alloy": "(Cr1-xTax)3B4", "x": 0.75}, "method": {"name": "r²SCAN on a special quasirandom cell of 56 atoms, at 0 K and without the entropy of mixing", "program": "The DFT code, and icet 4.0 for the arrangement", "known_error": "We have no test on such alloys, and in our tests on eight alloys of two metals, the mixing energy missed the measured or fitted one by 17 meV per atom on average, and by 48 in Cu–Au."}, "notes": ["In our tests on metals, r²SCAN made strong magnets' moments 14% too large on average, and gave moments to many that have no magnetic order, which can also shift a mixing energy.", "Cr is spread evenly over 2 kinds of site, though real atoms may prefer one.", "The formation energy is relative to bcc Ta, antiferromagnetic bcc Cr and α-rhombohedral B.", "r²SCAN puts the magnetic metals Cr, Fe and Co too low in energy beside many of their compounds, so one that has been made can seem unstable, most of all where that element is among its competing phases. In our tests, the formation energies of CoSb, Co₂P, Zr₂Co, HfCo₂, FeGe, FeSi and Cr₃Si lay about 0.1 to 0.2 eV per atom above measured ones, but those of Pt's alloys with Cr or Fe (CrPt₃, FePt, FePt₃ and Fe₃Pt) lay about as far below."], "values": {"mixing_energy_meV_per_atom": 36.0, "interaction_parameter_eV_per_shared_site": 0.448, "formation_energy_eV_per_atom": -0.679, "net_spin_moment_μB_per_atom": null, "mean_sizes_of_spin_moments_in_atomic_spheres_μB": {"Cr": 1.92}, "density_g_per_cm3": 11.72, "volume_Å3_per_atom": 9.91, "volume_above_vegards_law_percent": 1.7}, "structure": {"cell": {"a": 3.08, "b": 3.254, "c": 13.843}, "sites": [[{"Cr": 0.25, "Ta": 0.75}, "2a", 0, 0, 0], [{"Cr": 0.25, "Ta": 0.75}, "4j", 0.5, 0, 0.1848], ["B", "4i", 0, 0, 0.4356], ["B", "4j", 0.5, 0, 0.3661]], "relaxed_in": "r²SCAN", "starting_structure": "one between the relaxed Cr3B4 and Ta3B4, both begun in the structure of Cr3B4, which is a measured one from the Crystallography Open Database"}, "ground_state": {"method": "r²SCAN", "program": "dft", "energy_above_hull_meV_per_atom": 48}, "notes_on_the_results": {"notes": ["Among measured and predicted phases the hull is of Ta3B4 (Immm), CrB (I4_1/amd) and Ta5B12 (R-3m), and lies 12 meV per atom below the end members in this structure, from which the mixing energy is taken.", "The mixing energy takes the end members on the cell's own k-points, and would be 35.8 meV per atom with them on their usual meshes. In our tests on small cells of metals, the k-points left errors of up to 4 meV per atom in the mixing energy.", "The cell's spins were started in the antiferromagnetic order that was found for Cr3B4. No other start was tried, so a lower state may exist, and a real alloy's spins may be disordered. The mixing energy is taken from each end member's own lowest state, which for Ta3B4 has no moments.", "The cell's net moment of 0.10 μB per atom doesn't count as a value, since it depends on how this one arrangement shares the atoms between the two directions of spin.", "The structure is the supercell's average, in Cr3B4's symmetry, and the atoms lie up to 0.08 Å from its sites. A learned potential took the relaxation's first steps, and DFT finished it."]}, "run_times": {"this_property": ["r²SCAN single point, 10 runs (7 atoms): from 6 s (800 k-points, light settings) to 17 s (675 k-points, spin-polarised, light settings) on 4 vCPUs (AMD EPYC), summing to 97 s.", "r²SCAN single point, 17 runs (spin-polarised): from 6 s (7 atoms, 1,600 k-points) to 12 s (14 atoms, 756 k-points) on 16 vCPUs (AMD EPYC), summing to 2.4 min.", "r²SCAN relaxation, 6 runs (spin-polarised): from 8 s (7 atoms, 675 k-points, 6 steps) to 29 s (14 atoms, 288 k-points, 9 steps) on 16 vCPUs (AMD EPYC), summing to 98 s.", "r²SCAN single point, 2 runs (7 atoms, 800 k-points, spin-polarised, light settings): 33 to 56 s each on 4 vCPUs (AMD EPYC).", "r²SCAN single point, 3 runs (14 atoms, 400 k-points, spin-polarised, light settings): 20 to 82 s each on 16 vCPUs (AMD EPYC), summing to 2.7 min.", "r²SCAN relaxation (7 atoms, 576 k-points, spin-polarised, 11 steps): 2.5 min on 16 vCPUs (AMD EPYC).", "r²SCAN single point with band energies (14 atoms, 756 k-points, bands at 477 k-points, spin-polarised): 20 s on 16 vCPUs (AMD EPYC).", "The learned potential PET-MAD, first guess at the structure, which DFT may not use (7 atoms): 13 s on 4 vCPUs (AMD EPYC).", "r²SCAN single point, 6 runs (7 atoms): from 8 s (144 k-points, spin-polarised) to 50 s (1,440 k-points) on 4 vCPUs (Intel Xeon), summing to 1.9 min.", "r²SCAN single point, 2 runs (spin-polarised): 19 s (14 atoms, 720 k-points) and 2.7 min (56 atoms, 180 k-points) on 16 vCPUs (AMD EPYC).", "r²SCAN relaxation (7 atoms, 512 k-points, 7 steps): 16 s on 4 vCPUs (Intel Xeon).", "r²SCAN relaxation, 2 runs: 7 s (7 atoms, 1,296 k-points, 4 steps) and 2.8 min (56 atoms, 80 k-points, spin-polarised, 5 steps) on 16 vCPUs (AMD EPYC).", "r²SCAN single point with band energies (7 atoms, 640 k-points, bands at 512 k-points): 6 s on 16 vCPUs (AMD EPYC).", "The learned potential PET-OMat, relaxations of the shaken end members, with the choice of their supercell (56 atoms): 26 s on 4 vCPUs (AMD EPYC).", "icet and the learned potential PET-OMat, search for a special quasirandom structure, and its relaxation to start DFT from (56 atoms): 48 s on 4 vCPUs (AMD EPYC).", "Together these used 4.6 vCPU-hours.", "Its runs, timed or not, include those on its pure end members."]}}